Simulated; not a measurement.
{"formula": "La2Ga2Al", "space_group": "P4/mbm", "property": "optical response and colour of a metal", "method": {"name": "r²SCAN", "program": "dft", "known_error": "In our tests on 21 metals, its reflectance near 633 nm missed the measured one by 4 percentage points in the median, but by 19 to 28 in copper, TiN and AuAl₂, and in an earlier test by 38 in VN."}, "notes": ["The spectrum is that of independent particles, without local fields or spin–orbit coupling. The free electrons' damping isn't calculated, but taken as 0.1 eV. The transitions between bands are smeared by 0.1 eV, and their lifetimes, which would smooth peaks and dips, are left out.", "A reflectance is a flat surface's at normal incidence, and the colour is that of its mirror reflection in daylight. They and ε are means over polarisations. The film is free-standing and has that mean ε, and the sunlight is AM1.5G. The sphere is far smaller than the wavelength, and a value for a range is a mean over photon energy.", "r²SCAN misplaces the f levels of La, so the transitions from or to them are unreliable.", "The lowest plasmon is taken as the first energy at which ε₁ rises through zero with an ε₂ under 2, or under 5 if that zero is sharp. The strongest peak of energy loss can lie far higher. Over 8 eV ε₁ often grazes zero, so the plasmon can be many eV wide, and another zero could have counted. Its energy hasn't been tested against measurement."], "structure": {"cell": {"a": 7.273, "c": 4.764}, "sites": [["La", "4g", 0.1743, 0.6743, 0], ["Ga", "4h", 0.3728, 0.8728, 0.5], ["Al", "2b", 0, 0, 0.5]], "relaxed_in": "r²SCAN", "starting_structure": "a calculated one from the Alexandria database"}, "values": {"unscreened_plasma_energy_of_free_electrons_eV": 2.97, "least_unscreened_plasma_energy_over_polarisations_eV": 2.89, "polarisation_of_plasmon_and_onset": "none, as they are those of the mean ε", "lowest_plasmon_eV": 12.59, "interband_onset_eV": null, "reflectance_percent": {"450 nm": 56, "550 nm": 59, "633 nm": 60, "650 nm": 60}, "permittivity_at_633_nm": {"ε1": -2.6, "ε2": 28}, "interband_ε2": {"0.5 eV": 35, "0.75 eV": 38, "1 eV": 40, "1.25 eV": 35, "1.5 eV": 31, "2 eV": 27, "3 eV": 13, "5 eV": 7.8}, "plasmonic_quality_−ε1/ε2_at_633_nm": 0.09, "colour_CIELAB": {"L*": 81, "a*": 0, "b*": 3, "C*": 3}, "sunlight_absorbed_by_an_opaque_piece_percent": 41, "daylight_through_a_10_nm_film_percent": 19, "width_of_hyperbolic_range_eV": 0.0, "absorption_of_a_small_sphere_in_water_um2_per_um3": {"400 to 700 nm": 15, "700 to 1350 nm": 4.2}, "mean_interband_ε2_from_800_to_2500_nm": 36}, "ground_state": {"method": "r²SCAN", "program": "dft", "energy_above_hull_meV_per_atom": 76, "magnetic_order": "none"}, "notes_on_the_results": {"notes": ["The free electrons' plasma energy is 2.97 eV (2.9 across c and 3.1 along c). The mean ε₁ first rises through zero at 0.50 eV, but with an ε₂ of 42 that is too damped to count as a plasmon. The lowest zero that is sharp, or has little loss, is the plasmon at 12.59 eV.", "The mean ε₂ of the transitions between bands is already over 1 at 0.3 eV, the lowest energy that is looked at, so no onset is given. A clear window, in which it stays under 1 just above the plasmon, is looked for only where the plasmon lies under 5 eV.", "At 633 nm, depending on the polarisation, it reflects 62% across c and 56% along c, a contrast of 6 points.", "The absorption of a small sphere of it in water has no strong, clear peak between 0.5 and 5 eV, but rises to 71 μm² per μm³ by 5 eV. The sphere's plasmon needs ε₁ near −3.5 and a small ε₂.", "From 3.61 eV to 4.46 eV, ε₁ is negative for one polarisation and positive for another, and that is the widest of several such stretches. But to count as hyperbolic it has to be larger in size than ε₂ in both, and no such range is 0.05 eV wide. Within that stretch it comes nearest at 4.24 eV, where ε is −2.9 + 9.9i across c and 2.8 + 9.3i along c.", "The remaining notes are on the crystal's structure and ground state.", "Another structure of this formula, one from Alexandria in space group C2/m, lies 49 meV per atom below the crystal."]}, "run_times": {"this_property": ["r²SCAN single point with independent-particle optics (10 atoms, 216 k-points, 170 bands, k·p interpolation between the k-points): 2.1 min on 4 vCPUs (Intel Xeon)."]}}